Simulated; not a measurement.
{"formula": "C6H2N3O7Tl", "space_group": "P2_1/c", "property": "effective masses", "method": {"name": "r²SCAN+rVV10 without spin–orbit coupling or phonons, as the bare bands' conductivity masses, averaged over each edge's carriers at 300 K", "program": "The DFT code and BoltzTraP2 26.3.1"}, "notes": ["A carrier's mass is the harmonic mean over directions.", "The distance to the next band is the least at one k-point, among the states within 0.1 eV of the edge.", "A density-of-states mass gives the effective density of states at 300 K, and can lie under the conductivity mass where a band isn't parabolic.", "Coordinates of k are in the reciprocal axes of the conventional cell.", "The remaining notes are on the crystal's structure and ground state.", "The gap in r²SCAN+rVV10 is typically 20 to 30% too narrow, by our tests."], "caution": "Some of these results are doubtful; see the notes after them.", "structure": {"cell": {"a": 3.69, "b": 15.983, "c": 14.867, "beta": 87.6}, "sites": [["Tl", "4e", 0.022, 0.0337, 0.1851], ["C", "4e", 0.2694, 0.6466, 0.9563], ["C", "4e", 0.272, 0.7154, 0.9004], ["C", "4e", 0.3905, 0.6545, 0.0432], ["C", "4e", 0.4165, 0.7035, 0.4257], ["C", "4e", 0.4817, 0.2017, 0.9807], ["C", "4e", 0.5049, 0.731, 0.0765], ["O", "4e", 0.0543, 0.7353, 0.2663], ["O", "4e", 0.0282, 0.6316, 0.7926], ["O", "4e", 0.1825, 0.0748, 0.9877], ["O", "4e", 0.2388, 0.5184, 0.0773], ["O", "4e", 0.4453, 0.6415, 0.3754], ["O", "4e", 0.4811, 0.1082, 0.8643], ["O", "4e", 0.5191, 0.5914, 0.1761], ["N", "4e", 0.1122, 0.7032, 0.8133], ["N", "4e", 0.3829, 0.5832, 0.1017], ["N", "4e", 0.3741, 0.1231, 0.9423], ["H", "4e", 0.1691, 0.5874, 0.9327], ["H", "4e", 0.4144, 0.237, 0.3545]], "relaxed_in": "r²SCAN+rVV10", "starting_structure": "a measured one from the Crystallography Open Database"}, "values": {"electron_mass_mₑ": 4.3, "electron_masses_by_direction_mₑ": {"normal to the ab plane": 3.0, "along b": 5.1, "along a": 5.9}, "electron_density_of_states_mass_mₑ": 3.5, "effective_density_of_conduction_states_at_300_K_per_cm3": 1.6e+20, "conduction_bottom_at": "zone-boundary point k = (0.5, 0, 0)", "distance_to_the_next_conduction_band_eV": 0.0, "hole_mass_mₑ": 7.0, "hole_masses_by_direction_mₑ": {"along a": 2.8, "along b": 20, "normal to the ab plane": 37}, "hole_density_of_states_mass_mₑ": 8.4, "effective_density_of_valence_states_at_300_K_per_cm3": 6.1e+20, "valence_top_at": "zone-boundary point k = (0, 0.5, 0)", "distance_to_the_next_valence_band_eV": 0.0}, "ground_state": {"method": "r²SCAN+rVV10", "program": "dft", "energy_above_hull_meV_per_atom": 659, "magnetic_order": "none"}, "notes_on_the_results": {"notes": ["Two bands meet at the valence top, to within 5 meV.", "The remaining notes are on the crystal's structure and ground state.", "The crystal's relaxation moved far from the starting structure.", "Its volume ends 9% smaller and its cell's a ends 7% shorter than in the measured structure from which it began."], "on_the_method": {"known_error": "We have no test on bands as narrow as its electrons' and holes', whose masses depend strongly on the functional, and whose real carriers often hop as small polarons."}}, "run_times": {"this_property": ["r²SCAN+rVV10 single point with band energies, 6 runs (76 atoms, 12 k-points): from 13 s (bands at 1 k-point) to 3.6 min (bands at 320 k-points) on 16 vCPUs (AMD EPYC), summing to 12 min.", "BoltzTraP2, band interpolation and Boltzmann transport (76 atoms, 16 bands, 419 irreducible k-points): 3 s on 4 vCPUs (Intel Xeon).", "Together these used 3.3 vCPU-hours."]}}